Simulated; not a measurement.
{"title": "On Cu(111) with an adatom, one Cu atom takes 1 Me₂amd", "sort": "ligands on a metal's adatom", "process": "A model of a step in thermal atomic layer etching. Materials and reagents are varied systematically, so this pair needn't be a known or workable etch.", "surface": "Cu(111) with an adatom. The reacting atom is the added Cu. It starts with 3 Cu as neighbours.", "notation": "Each energy is that of its equation's right side less the left, so it's negative where energy is released. What isn't in square brackets is a gas. Me₂amd is N,N'-dimethylacetamidinate.", "series": [{"series": "On metals with an adatom, a metal atom takes 1 Me₂amd", "what_changes": "the surface", "here": "Cu(111) with an adatom"}, {"series": "On a face-centred cubic metal's (111) face with an adatom, a metal atom takes 1 Me₂amd", "what_changes": "the metal", "here": "Cu"}, {"series": "On Cu(111) with an adatom, one Cu atom takes 1 of an anionic ligand", "what_changes": "the ligand", "here": "Me₂amd"}, {"series": "On Cu(111) with an adatom, one Cu atom takes one Me₂amd after another", "what_changes": "their number", "here": 1}], "method": {"slab": "The slab was cut from the crystal at r²SCAN+rVV10's lattice, with 3 atomic layers, of which the lowest is held at the bulk's places. One further atom sits where the crystal would go on. For this record DFT relaxed all but the 25 held atoms of the slab's 76 (Cu₇₆), in a periodic cell of 12.59 by 12.59 Å at 60° (1.37 nm²) that is 25 Å high.", "dft": "Plane-wave PAW DFT in our DFT code, with a cutoff of 570 eV (around which the plane waves fade out), a 3×3 mesh of k-points centred on Γ, Gaussian smearing of 0.1 eV and a dipole correction. Each gas is one molecule in a box, at the same cutoff. Structures were converged on r²SCAN+rVV10's own forces, to 0.03 eV/Å unless a doubt says otherwise, by our optimiser, in which a learned potential only chooses the next point. Each energy is then a single point with a search for lower electronic states, magnetic ones included. The values in rev-vdW-DF2 and RPBE are such single points on r²SCAN+rVV10's structures, and not those methods' own minima or saddles. RPBE has no dispersion term, so can put a state that dispersion binds, as it does a large adsorbed molecule, far too high.", "search": "Each changed surface was searched with the potential PET-MAD-S 1.6, learned from r²SCAN without spin, with D3(BJ) added, in 144 relaxations from random starts, short hot dynamics and ligands placed anew. The lowest forms were then annealed and ranked again by a second learned potential, for further starts. Only forms in which every ligand is whole and bonded to the reacting atom, and no other metal atom has moved by over 1.6 Å, were counted. Each ligand also had to be no more than 0.3 Å further from the adatom than from the terrace. Molecules' shapes and spins were searched with the learned potential OrbMol-v2. DFT relaxed the lowest one or few of each, and its own lowest is given. A lower form may exist.", "crystal": "The bulk crystal is Cu in the space group Fm-3m, relaxed in r²SCAN+rVV10, with a 22×22×22 mesh of k-points."}, "known_errors": ["This sort of step hasn't been checked against measurements on surfaces.", "A search with twice the effort and another seed led DFT to a form of one of the changed surfaces over 0.1 eV lower in 11 of 46 repeated cases (by up to 1.33 eV). Those repeats were made without any deeper search. On halides, slabs with 1.5 to 2.1 times the atoms changed 12 cases' energies by 0.076 eV on average (2.1% of their mean size), and by at most 0.22. VASP, on the same structures and where it found the same total moments, changed 26 cases' energies by 0.035 eV on average (1.3% of their mean size), and by at most 0.18. A finer k-mesh changed 24 cases' energies by 0.007 eV on average (0.2% of their mean size), and by at most 0.08.", "Molecules and crystals passed our check of the changes between like cases, against measured or tabulated enthalpies, which include the vibrations that these energies lack. r²SCAN+rVV10's mean errors, with their shares of the enthalpies' mean size, were 0.17 eV (5%) for 19 sublimations of halides, 0.10 eV (9%) for 13 gaseous dimers and adducts, 0.31 eV (33%) for 9 gas reactions that each exchange two to four F for Cl (half of it from InF₃ alone) and 0.33 eV (35%) for 4 reactions that form gaseous acetylacetonates. In the first two groups its values mostly lie above the enthalpies. On r²SCAN+rVV10's structures the four shares were 4, 8, 50 and 52% in HSE06-D3(BJ); 11, 10, 39 and 46% in rev-vdW-DF2; 43, 42, 41 and 53% in RPBE; 4, 5, 35 and 24% in ωB97M-V.", "Energies are electronic ones, extrapolated to no smearing, with no zero-point, thermal or entropy terms and no spin–orbit coupling. They hold for this slab and coverage, and the slab's size wasn't varied for this case.", "These are differences between minima. No barrier was calculated, nor any decomposition of the ligands, and each gas is the one written molecule, though some would condense or form larger ones."], "values": [{"quantity": "energy to take up the last ligand from its acid", "definition": "[the starting surface] + H(Me₂amd) → [the surface with 1 Me₂amd on its Cu atom] + 0.5 H₂", "eV": {"r²SCAN+rVV10": -1.2, "rev-vdW-DF2": -0.83, "RPBE": 0.51}, "agreement": "The 2 methods with dispersion agree on the sign, and span 0.37 eV, or 31% of r²SCAN+rVV10's value. RPBE, without dispersion, has the opposite sign to r²SCAN+rVV10."}, {"quantity": "energy for the atom to leave with its ligands", "definition": "[the surface with 1 Me₂amd on its Cu atom] → [the surface without its Cu atom] + Cu(Me₂amd)", "eV": {"r²SCAN+rVV10": 3.6, "rev-vdW-DF2": 2.96, "RPBE": 1.4}, "agreement": "The 2 methods with dispersion agree on the sign, and span 0.64 eV, or 18% of r²SCAN+rVV10's value. RPBE, without dispersion, has the same sign as r²SCAN+rVV10."}, {"quantity": "energy of the whole removal from this site", "definition": "[the starting surface] + H(Me₂amd) → [the surface without its Cu atom] + Cu(Me₂amd) + 0.5 H₂", "eV": {"r²SCAN+rVV10": 2.41, "rev-vdW-DF2": 2.13, "RPBE": 1.91}, "agreement": "The 2 methods with dispersion agree on the sign, and span 0.28 eV, or 12% of r²SCAN+rVV10's value. RPBE, without dispersion, has the same sign as r²SCAN+rVV10."}, {"quantity": "energy of the whole removal from the bulk crystal", "definition": "[one Cu atom's share of the bulk crystal] + H(Me₂amd) → Cu(Me₂amd) + 0.5 H₂", "eV": {"r²SCAN+rVV10": 3.38, "rev-vdW-DF2": 2.96, "RPBE": 2.63}, "agreement": "The 2 methods with dispersion agree on the sign, and span 0.42 eV, or 12% of r²SCAN+rVV10's value. RPBE, without dispersion, has the same sign as r²SCAN+rVV10."}], "states": {"about": "All of these are r²SCAN+rVV10's, unless a key names another method. An atom's number is its place in the cell, and a bonded neighbour is any atom within about 1.3 times the sum of the covalent radii. Where a molecule has no bound empty level, its LUMO is a state of its box. A d band's centre is taken from 10 eV below the Fermi level to 5 eV above. The dipole is the whole cell's, and is positive where its positive end is on top. Numbers differ from state to state. Positions are those of the reacting atom, its ligands and their bonded neighbours, or of the atoms around a vacancy, with the vacuum along +z.", "each": [{"state": "the starting surface", "formula": "Cu₇₆", "bonded_neighbours_Å": {"Cu76": "Cu64 2.35, Cu68 2.35, Cu63 2.36"}, "bonds_that_tie_it_to_the_surface_Å": {"Cu76": [2.35, 2.35, 2.36]}, "bader_charges_e": {"Cu76": 0.03}, "work_function_eV": 4.63, "d_band_centres_from_the_fermi_level_eV": {"Cu76": -1.97}, "dipole_e_Å": 0.21, "positions_Å": "Cu63 7.53 4.35 10.07; Cu64 10.09 4.35 10.07; Cu68 8.81 6.57 10.07; Cu76 8.82 5.09 11.90"}, {"state": "the surface with 1 Me₂amd on its Cu atom", "formula": "Cu₇₆C₄H₉N₂", "other_starts_relaxed_by_dft_lie_higher_by_eV": [0.0, 0.06, 0.15, 0.53], "bonded_neighbours_Å": {"Cu76": "N81 2.01, Cu63 2.30, Cu68 2.32, Cu67 2.64, Cu64 2.68"}, "bonds_that_tie_it_to_the_surface_Å": {"Cu76": [2.3, 2.32, 2.64, 2.68]}, "ligands'_bonds_to_metal_atoms_Å": ["Me₂amd: N77–Cu59 2.00, N81–Cu64 2.11, N81–Cu76 2.01"], "rise_from_its_starting_place_Å": -0.07, "bader_charges_e": {"Cu76": 0.25, "N77": -1.25, "N81": -1.2, "sum over the ligands": -0.49}, "work_function_eV": 3.76, "d_band_centres_from_the_fermi_level_eV": {"Cu76": -2.28}, "dipole_e_Å": 0.85, "positions_Å": "Cu59 8.80 2.18 10.25; Cu63 7.45 4.31 9.95; Cu64 10.05 4.40 10.26; Cu67 6.35 6.51 10.21; Cu68 8.82 6.63 9.97; Cu76 8.13 5.43 11.84; N77 8.91 2.25 12.25; C78 8.42 1.06 12.94; C79 9.50 3.19 12.94; C80 9.91 2.99 14.37; N81 9.78 4.40 12.35; C82 10.71 5.29 13.07; H83 7.68 0.57 12.31; H84 9.23 0.34 13.12; H85 7.93 1.30 13.89; H86 9.73 1.98 14.71; H87 9.40 3.69 15.03; H88 10.98 3.19 14.47; H89 11.72 4.87 13.11; H90 10.77 6.23 12.52; H91 10.38 5.52 14.08"}, {"state": "H(Me₂amd)", "formula": "C₄H₁₀N₂", "other_starts_relaxed_by_dft_lie_higher_by_eV": [0.05], "bonded_neighbours_Å": {"H1": "N2 1.00"}, "bader_charges_e": {"H1": 0.39, "N6": -1.24}}, {"state": "H₂", "formula": "H₂", "bonded_neighbours_Å": {"H1": "H2 0.74"}, "bader_charges_e": {"H1": 0.0, "H2": 0.0}}, {"state": "the surface without its Cu atom", "formula": "Cu₇₅", "work_function_eV": 4.79, "dipole_e_Å": 0.0}, {"state": "Cu(Me₂amd)", "formula": "CuC₄H₉N₂", "bonded_neighbours_Å": {"Cu1": "N2 1.98, N6 1.98, C4 2.35"}, "bader_charges_e": {"Cu1": 0.55, "N2": -1.26, "N6": -1.26}, "homo_lumo_gap_eV": {"r²SCAN+rVV10": 1.65}, "positions_Å": "Cu1 7.50 8.75 10.62; N2 8.28 9.94 9.24; C3 8.96 11.16 8.91; C4 7.88 9.06 8.32; C5 8.11 9.23 6.85; N6 7.25 7.99 8.81; C7 6.77 6.94 7.94; H8 9.16 11.71 9.82; H9 9.93 10.99 8.41; H10 8.37 11.82 8.26; H11 8.64 8.36 6.45; H12 7.16 9.28 6.33; H13 8.69 10.13 6.63; H14 7.59 6.42 7.41; H15 6.26 6.20 8.54; H16 6.06 7.30 7.18"}]}, "run_times": ["r²SCAN+rVV10 relaxation in our DFT code, with the learned potential PET-MAD choosing the steps, 7 runs (75 to 91 atoms): 190 to 589 s each on 16 vCPUs (AMD EPYC).", "r²SCAN+rVV10 single point in our DFT code, with a search for lower electronic states, 7 runs (75 to 91 atoms): 1,318 to 2,322 s each on 16 vCPUs (AMD EPYC, Intel Xeon).", "rev-vdW-DF2 single point in our DFT code, with a search for lower electronic states, 3 runs (75 to 91 atoms): 453 to 643 s each on 16 vCPUs (AMD EPYC, Intel Xeon).", "RPBE single point in our DFT code, with a search for lower electronic states, 3 runs (75 to 91 atoms): 317 to 427 s each on 16 vCPUs (AMD EPYC, Intel Xeon).", "search for low forms with the learned potential PET-MAD and D3(BJ), 2 runs (75 to 91 atoms): 956 to 1,373 s each on 16 vCPUs (AMD EPYC, Intel Xeon).", "anneals by molecular dynamics, and relaxations with a learned potential, and not DFT, 2 runs (75 to 91 atoms): 102 to 143 s each on one shared H100.", "search for a molecule's low forms with the learned potential OrbMol-v2, 3 runs (2 to 16 atoms): 16 to 80 s each on 8 vCPUs (AMD EPYC).", "r²SCAN+rVV10 relaxation of a molecule in our DFT code, with the learned potential OrbMol-v2 choosing the steps, 4 runs (2 to 16 atoms): 10 to 46 s each on 16 vCPUs (AMD EPYC, Intel Xeon).", "r²SCAN+rVV10 single point of a molecule in our DFT code, with a search for lower electronic states, 4 runs (2 to 16 atoms): 37 to 215 s each on 8 vCPUs (AMD EPYC).", "rev-vdW-DF2 single point of a molecule in our DFT code, with a search for lower electronic states, 3 runs (2 to 16 atoms): 16 to 118 s each on 8 vCPUs (AMD EPYC).", "RPBE single point of a molecule in our DFT code, with a search for lower electronic states, 3 runs (2 to 16 atoms): 8 to 55 s each on 8 vCPUs (AMD EPYC).", "r²SCAN+rVV10 single point of the bulk crystal in our DFT code, with a search for lower electronic states (1 atoms): 5 s on 16 vCPUs (AMD EPYC).", "rev-vdW-DF2 single point of the bulk crystal in our DFT code, with a search for lower electronic states (1 atoms): 6 s on 16 vCPUs (AMD EPYC).", "RPBE single point of the bulk crystal in our DFT code, with a search for lower electronic states (1 atoms): 5 s on 16 vCPUs (AMD EPYC)."]}